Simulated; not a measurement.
{"formula": "Cu3Fe4V6O24", "space_group": "P1", "property": "surface energy and band edges", "of": {"face": "(0 0 1)", "terminations": ["O (out of FeO), with FeO (out of FeO2) at 0.22 Å and V at 1.16 Å beneath it as cut", "O (out of FeO2), with Fe (out of FeO) at 0.24 Å and O at 0.39 Å beneath it as cut"]}, "method": {"name": "r²SCAN+U (U = 2.5 eV on Fe and 1 eV on V) on a slab", "program": "dft"}, "notes": ["The cut isn't flat, but goes round some atoms.", "The cut breaks 7.8 Fe–O (2.01 to 2.09 Å) and 3.9 Cu–O (2.01 to 2.20 Å) bonds per nm², for the two new faces together.", "The slab's two sides differ, so its energy and stress are their means, and any pair of numbers is in the order of the terminations.", "With a U, the d or f electrons at a face may have several states, and no other was sought.", "The slab is bare and stoichiometric. A learned potential (PET-OMat) chose its cut.", "The remaining notes are on the crystal's structure and ground state.", "r²SCAN+U can choose the wrong magnetic order, or give one to a crystal that really has none."], "caution": "Some of these results are doubtful; see the notes after them.", "values": {"mean_surface_energy_J_per_m2": null, "ionisation_energy_eV": null, "electron_affinity_eV": null}, "structure": {"cell": {"a": 6.576, "b": 8.023, "c": 9.761, "alpha": 106.26, "beta": 103.54, "gamma": 102.26}, "sites": [["Cu", "1a", 0, 0, 0], ["Cu", "1a", 0.272, 0.7817, 0.2792], ["Cu", "1a", 0.7189, 0.2016, 0.7041], ["Fe", "1a", 0.048, 0.7075, 0.5144], ["Fe", "1a", 0.3857, 0.4454, 0.1114], ["Fe", "1a", 0.6251, 0.5515, 0.8929], ["Fe", "1a", 0.9627, 0.2984, 0.4951], ["V", "1a", 0.114, 0.6066, 0.8424], ["V", "1a", 0.2241, 0.156, 0.7733], ["V", "1a", 0.4193, 0.2362, 0.3856], ["V", "1a", 0.5957, 0.7736, 0.6282], ["V", "1a", 0.7835, 0.8464, 0.2328], ["V", "1a", 0.8958, 0.3962, 0.1679], ["O", "1a", 0.0066, 0.2111, 0.671], ["O", "1a", 0.0801, 0.5614, 0.6517], ["O", "1a", 0.1338, 0.5212, 0.1556], ["O", "1a", 0.1364, 0.8225, 0.9278], ["O", "1a", 0.1861, 0.9394, 0.6891], ["O", "1a", 0.211, 0.1916, 0.9577], ["O", "1a", 0.242, 0.2882, 0.478], ["O", "1a", 0.3189, 0.0168, 0.2723], ["O", "1a", 0.3354, 0.537, 0.9272], ["O", "1a", 0.3476, 0.742, 0.4977], ["O", "1a", 0.4475, 0.3633, 0.2733], ["O", "1a", 0.4787, 0.2689, 0.7698], ["O", "1a", 0.5281, 0.7287, 0.2298], ["O", "1a", 0.568, 0.6356, 0.7322], ["O", "1a", 0.6685, 0.2757, 0.5219], ["O", "1a", 0.6743, 0.4592, 0.0767], ["O", "1a", 0.7062, 0.9897, 0.7546], ["O", "1a", 0.7697, 0.7263, 0.5302], ["O", "1a", 0.7961, 0.8114, 0.0486], ["O", "1a", 0.8229, 0.0627, 0.3232], ["O", "1a", 0.8771, 0.1816, 0.0857], ["O", "1a", 0.8824, 0.4814, 0.8576], ["O", "1a", 0.9266, 0.4431, 0.3578], ["O", "1a", 0.9977, 0.7821, 0.3294]], "relaxed_in": "r²SCAN+U (U = 2.5 eV on Fe and 1 eV on V)", "starting_structure": "a measured one from the Crystallography Open Database", "slab": {"atoms": 111, "thickness_A": 26.7, "surface_cell": {"a": 6.58, "b": 8.02, "gamma": 102.3}}}, "ground_state": {"method": "r²SCAN+U", "program": "dft", "energy_above_hull_meV_per_atom": 0, "magnetic_order": "ferrimagnetic", "kind_of_order_is_decided_in_this_method": false}, "notes_on_the_results": {"notes": ["As cut, the slab has an electric field inside, from a polar cut or from charge that passes between its sides, and it wasn't relaxed. Another termination of this face needn't have one. Such a field tilts a slab's levels, and makes its energy depend on its thickness. So its figures are unreliable, and none is given as a value.", "The remaining notes are on the crystal's structure and ground state.", "The crystal's relaxation began in space group P-1 with 37 atoms in the primitive cell, and didn't keep that symmetry.", "The magnetic order is undecided, since the lowest states are too close to rank with confidence.", "The gap depends on the order: in r²SCAN+U and on the same k-points, another state, with opposed spins and no net moment, has a gap that is 0.15 eV narrower.", "The crystal has moments on Cu, which has no U, and in our tests on such compounds the gap in r²SCAN+U was typically a third of HSE06's."], "on_the_method": {"known_error": "None applies, since it gives no value."}}, "run_times": {"this_property": ["The learned potential PET-OMat, first guess at the structure, which DFT may not use (37 atoms): 19 s on 4 vCPUs (Intel Xeon).", "The learned potential PET-OMat, screening and relaxations of candidate slabs, 8 runs: from 9 s (at most 96 atoms) to 13 min (at most 200 atoms, 9 faces) on 16 vCPUs (AMD EPYC), summing to 37 min.", "r²SCAN+U single point, 22 runs (spin-polarised): from 46 s (37 atoms, 32 k-points) to 16 min (185 atoms, 8 k-points, cell with vacuum) on 16 vCPUs (AMD EPYC), summing to 2.0 h.", "r²SCAN+U single point, 4 runs (spin-polarised, cell with vacuum): from 9.0 min (111 atoms, 63 k-points) to 56 min (222 atoms, 27 k-points) on 32 vCPUs, summing to 1.7 h.", "r²SCAN+U relaxation in a fixed cell, 4 runs (spin-polarised, cell with vacuum): from 2.4 min (74 atoms, 6 k-points, 5 steps) to 4.5 min (74 atoms, 24 k-points, 3 steps) on 16 vCPUs (AMD EPYC), summing to 14 min.", "r²SCAN+U relaxation in a fixed cell (111 atoms, 24 k-points, spin-polarised, cell with vacuum, 10 steps): 15 min on 32 vCPUs (AMD EPYC).", "r²SCAN+U single point with band energies, 2 runs (spin-polarised): 33 s (37 atoms, 20 k-points, bands at 1 k-point) and 7.3 min (111 atoms, 15 k-points, bands at 17 k-points, cell with vacuum) on 16 vCPUs (AMD EPYC).", "r²SCAN+U single point with band energies (111 atoms, 54 k-points, bands at 17 k-points, spin-polarised, cell with vacuum): 14 min on 32 vCPUs (AMD EPYC).", "HSE06 single point with band energies (37 atoms, 20 k-points, bands at 2 k-points, spin-polarised): 1.8 min on 32 vCPUs (AMD EPYC).", "HSE06 single point (74 atoms, 6 k-points, spin-polarised, cell with vacuum): 8.0 min on 16 vCPUs (AMD EPYC).", "HSE06 single point (74 atoms, 8 k-points, spin-polarised, cell with vacuum): 9.1 min on 32 vCPUs (AMD EPYC).", "Together these used 126 vCPU-hours.", "These runs were for 7 cuts of its faces together."]}}